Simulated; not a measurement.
{"formula": "IrAl3", "space_group": "P6_3/mmc", "property": "optical response and colour of a metal", "method": {"name": "r²SCAN", "program": "dft", "known_error": "In our tests on 21 metals, its reflectance near 633 nm missed the measured one by 4 percentage points in the median, but by 19 to 28 in copper, TiN and AuAl₂, and in an earlier test by 38 in VN."}, "notes": ["The spectrum is that of independent particles, without local fields or spin–orbit coupling. The free electrons' damping isn't calculated, but taken as 0.1 eV. The transitions between bands are smeared by 0.1 eV, and their lifetimes, which would smooth peaks and dips, are left out.", "A reflectance is a flat surface's at normal incidence, and the colour is that of its mirror reflection in daylight. They and ε are means over polarisations. The film is free-standing and has that mean ε, and the sunlight is AM1.5G. The sphere is far smaller than the wavelength, and a value for a range is a mean over photon energy.", "The lowest plasmon is taken as the first energy at which ε₁ rises through zero with an ε₂ under 2, or under 5 if that zero is sharp. The strongest peak of energy loss can lie far higher. Over 8 eV ε₁ often grazes zero, so the plasmon can be many eV wide, and another zero could have counted. Its energy hasn't been tested against measurement."], "values": {"unscreened_plasma_energy_of_free_electrons_eV": 3.41, "least_unscreened_plasma_energy_over_polarisations_eV": 3.33, "polarisation_of_plasmon_and_onset": "none, as they are those of the mean ε", "lowest_plasmon_eV": 19.68, "interband_onset_eV": null, "reflectance_percent": {"450 nm": 38, "550 nm": 38, "633 nm": 38, "650 nm": 38}, "permittivity_at_633_nm": {"ε1": 13, "ε2": 9.0}, "interband_ε2": {"0.5 eV": 4.5, "0.75 eV": 7.2, "1 eV": 8.8, "1.25 eV": 7.3, "1.5 eV": 6.5, "2 eV": 9.1, "3 eV": 11, "5 eV": 15}, "colour_CIELAB": {"L*": 68, "a*": 0, "b*": 0, "C*": 0}, "sunlight_absorbed_by_an_opaque_piece_percent": 62, "daylight_through_a_10_nm_film_percent": 37, "width_of_hyperbolic_range_eV": 0.0, "absorption_of_a_small_sphere_in_water_um2_per_um3": {"400 to 700 nm": 8.1, "700 to 1350 nm": 5.2}, "mean_interband_ε2_from_800_to_2500_nm": 7.2}, "structure": {"cell": {"a": 4.271, "c": 7.743}, "sites": [["Ir", "2c", "1/3", "2/3", 0.25], ["Al", "2b", 0, 0, 0.25], ["Al", "4f", "1/3", "2/3", 0.5798]], "relaxed_in": "r²SCAN", "starting_structure": "a calculated one from the Materials Project"}, "ground_state": {"method": "r²SCAN", "program": "dft", "energy_above_hull_meV_per_atom": 0, "magnetic_order": "none"}, "notes_on_the_results": {"notes": ["The free electrons' plasma energy is 3.41 eV (3.3 across c and 3.6 along c). The mean ε₁ first rises through zero at 0.76 eV, but with an ε₂ of 9.9 that is too damped to count as a plasmon. The lowest zero that is sharp, or has little loss, is the plasmon at 19.68 eV.", "Up to 8 eV, the mean ε₂ of the transitions between bands has local peaks of 8.8 at 1.0 eV and 19 at 5.4 eV. It is already over 1 at 0.3 eV, the lowest energy that is looked at, so no onset is given. A clear window, in which it stays under 1 just above the plasmon, is looked for only where the plasmon lies under 5 eV.", "At 633 nm, depending on the polarisation, it reflects 39% across c and 36% along c, a contrast of 4 points by the unrounded values.", "Between 0.5 and 5 eV, a small sphere of it in water absorbs with its most prominent peak at 0.78 eV, where its cross-section for each volume is 7.7 μm² per μm³ and ε is −3.6 + 7.0i for the polarisation that absorbs most. By 5 eV that cross-section has risen further, to 27. The sphere's plasmon needs ε₁ near −3.5 and a small ε₂.", "From 4.78 eV to 5.02 eV, ε₁ is negative for one polarisation and positive for another, and that is the widest of several such stretches. But to count as hyperbolic it has to be larger in size than ε₂ in both, and no such range is 0.05 eV wide. Within that stretch it comes nearest at 4.88 eV, where ε is 7.8 + 14i across c and −0.62 + 16i along c."]}, "run_times": {"this_property": ["r²SCAN single point with independent-particle optics (8 atoms, 600 k-points, 48 empty bands): 3.2 min on 4 vCPUs (AMD EPYC)."]}}